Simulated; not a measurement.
{"formula": "K2SnBr6", "space_group": "P2_1/c", "property": "band gap under pressure", "method": {"name": "r²SCAN+rVV10, from cells of slightly less and more volume with the shape and atoms relaxed, at 0 K", "program": "dft", "known_error": "In our tests of r²SCAN on nine mostly stiff crystals without moments, the gap's dE/d ln V was on average 1.0 eV from the measured one and its dE/dP 7 meV per GPa, though a soft crystal's error per GPa can be many times that."}, "notes": ["The slopes leave out spin–orbit coupling, which can change them.", "The remaining notes are on the crystal's structure and ground state.", "The gap of a halide in r²SCAN+rVV10 is typically 25 to 35% too narrow, by our tests."], "caution": "Some of these results are doubtful; see the notes after them.", "values": {"gap_slope_with_pressure_meV_per_GPa": -59.1, "gap_slope_with_log_volume_eV": 0.91, "least_direct_gap_slope_with_log_volume_eV": 0.9, "hydrostatic_bulk_modulus_GPa": 15.4}, "measured": ["Measured on K2SnBr6 (phase not stated): bulk modulus 12.5 GPa."], "structure": {"cell": {"a": 7.323, "b": 7.514, "c": 12.715, "beta": 124.64}, "sites": [["K", "4e", 0.2707, 0.0627, 0.7513], ["Sn", "2a", 0, 0, 0], ["Br", "4e", 0.1777, 0.0023, 0.2458], ["Br", "4e", 0.2286, 0.7123, 0.0296], ["Br", "4e", 0.3253, 0.2001, 0.0362]], "relaxed_in": "r²SCAN+rVV10", "starting_structure": "a calculated one from the Materials Project"}, "ground_state": {"method": "r²SCAN+rVV10", "program": "dft", "energy_above_hull_meV_per_atom": 0, "band_gap_eV": 2.14, "band_gap_with_spin_orbit_eV": 2.07, "magnetic_order": "none"}, "notes_on_the_results": {"notes": ["With 2% less and more volume (steps of 0.02 in ln V), and the shape and atoms relaxed, the pressure changes by +0.33 and −0.29 GPa, which is a bulk modulus of 15.4 GPa. Each 1% of volume changes a by 0.34%, b by 0.49% and c by 0.24%, and the angles too.", "The r²SCAN+rVV10 gap changes by −16 meV when squeezed and by +21 meV when stretched, so dE/d ln V is 0.91 eV and dE/dP is −59.1 meV per GPa.", "The gap stays direct, so the least direct gap has nearly the same slope.", "A slope of under 1 eV in the volume is within the method's error, so even its sign is unsure."]}, "run_times": {"this_property": ["r²SCAN+rVV10 relaxation in a fixed cell, 9 runs (18 atoms, 72 k-points): from 12 s (1 step) to 26 s (4 steps) on 16 vCPUs, summing to 2.7 min.", "r²SCAN+rVV10 single point with band energies, 3 runs (18 atoms, bands at 38 k-points): from 11 s (24 k-points) to 12 s (18 k-points) on 16 vCPUs (AMD EPYC), summing to 35 s.", "Together these used 53 vCPU-minutes."]}}